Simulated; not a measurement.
{"formula": "CePuH2Br4", "space_group": "P-6m2", "property": "relaxed structure and formation energy", "method": {"name": "r²SCAN+rVV10", "program": "dft", "known_error": "On compounds of Pa to Cm in our tests, with or without rVV10, it missed over 50 measured formation enthalpies by 0.07 to 0.08 eV per atom and 147 volumes by 2.2% on average."}, "notes": ["A learned potential took the relaxation's first steps, and DFT finished it. No distortion of lower symmetry was looked for, except any that an order of spins or orbitals brings, so the crystal may be unstable against one.", "The hull is built from a list of measured and predicted phases of these elements, in the same method. Most of those were relaxed by a learned potential and then loosely by DFT, which in a few left the potential's cell as it was.", "In our tests the cohesive energies of Th to Cm missed by up to 1 eV per atom.", "The density takes Pu's mass number as 244.", "The formation energy leaves out zero-point energy, which matters with so much hydrogen.", "A label such as H1 counts that element's sites, in the structure's order.", "Our list of phases has no other structure of this formula, so none was compared.", "r²SCAN leaves the 4f electron of trivalent Ce at the Fermi level, which can make an insulator a metal. A partly filled 4f shell has several states in r²SCAN, and a calculation can end in one that is up to 0.1 eV per atom above the lowest.", "A partly filled 5f shell has several states in r²SCAN, and a calculation can end in one that is up to 0.1 eV per atom above the lowest, with another gap and another ranking of the magnetic orders.", "The moments on plutonium are the spins alone, without the orbital moment, which opposes the spin and is usually as large or larger. The real moments on plutonium, and their order, may be quite different, or they may vanish. With five 5f electrons plutonium's real moment is about 1 μB at most, and with six it is zero, so a larger spin here doesn't mean a larger real moment.", "Plutonium has no stable isotope, so this crystal is radioactive.", "r²SCAN+rVV10 can choose the wrong magnetic order, or give one to a crystal that really has none.", "The moment on Ce is the spin alone, without the orbital moment, which opposes the spin and is usually larger."], "caution": "Some of these results are doubtful; see the notes after them.", "values": {"formation_energy_eV_per_atom": -1.644, "energy_above_hull_meV_per_atom": 2, "cohesive_energy_eV_per_atom": 3.97, "band_gap_eV": 0.23, "density_g_per_cm3": 6.11, "volume_Å3_per_atom": 23.99, "magnetic_order": "ferromagnetic", "kind_of_order_is_decided_in_this_method": false, "net_moment_μB_per_formula_unit": 6.0, "dimensions_of_bonding": 2, "is_polar": false, "nearest_neighbours_Å": {"Ce–H": 2.3, "Pu–H": 2.3, "Pu–Br": 3.0, "Ce–Br": 3.02}, "neighbours": {"Ce": "3 H at 2.30 Å and 6 Br at 3.02 Å", "Pu": "3 H at 2.30 Å and 6 Br at 3.00 Å", "H1": "3 Ce at 2.30 Å", "H2": "3 Pu at 2.30 Å", "Br1": "3 Pu at 3.00 Å", "Br2": "3 Ce at 3.02 Å"}, "shortest_distances_of_other_pairs_Å": {"Ce–Ce": 3.99, "Pu–Pu": 3.99}, "lowest_mixture_of_other_formulas": [{"formula": "CeHBr2", "space_group": "P6_3/mmc", "share_of_atoms": 0.5, "formation_energy_eV_per_atom": -1.742, "structure_is_by_analogy": true}, {"formula": "PuHBr2", "space_group": "R3m", "share_of_atoms": 0.5, "formation_energy_eV_per_atom": -1.549, "structure_is_from": "Alexandria"}], "energy_above_that_mixture_meV_per_atom": 2}, "structure": {"cell": {"a": 3.985, "c": 13.956}, "sites": [["Ce", "1a", 0, 0, 0], ["Pu", "1b", 0, 0, 0.5], ["H", "1c", "1/3", "2/3", 0], ["H", "1f", "2/3", "1/3", 0.5], ["Br", "2h", "1/3", "2/3", 0.3624], ["Br", "2i", "2/3", "1/3", 0.1404]], "relaxed_in": "r²SCAN+rVV10", "before_relaxation": {"source": "a calculated one from the Open Quantum Materials Database", "space_group": "P-6m2", "cell": {"a": 4.007, "c": 14.77}, "sites": [["Ce", "1a", 0, 0, 0], ["Pu", "1b", 0, 0, 0.5], ["H", "1c", "1/3", "2/3", 0], ["H", "1f", "2/3", "1/3", 0.5], ["Br", "2h", "1/3", "2/3", 0.3713], ["Br", "2i", "2/3", "1/3", 0.135]]}}, "notes_on_the_results": {"notes": ["Through its 3 H and 6 Br, Ce shares faces with 6 Ce. Through its 3 H and 6 Br, Pu shares faces with 6 Pu.", "The strongest bonds, judged by their lengths, form layers, and the shortest contact between those is Br–Br at 3.86 Å.", "The formation energy is relative to fcc Ce, distorted δ-Pu (not its usual form, antiferromagnetic in r²SCAN+rVV10, unlike the real metal), H₂ molecules and solid Br₂.", "The magnetic order is undecided, since an order that lay near or below parallel spins in rougher runs has no final run on this structure.", "A distortion to a lower symmetry strains the crystal by up to 0.3% and shifts atoms by up to 0.02 Å, which is averaged out in the structure that is given. Before that averaging, Pu has 3 H (1 at 2.28 and 2 at 2.31 Å).", "Whether the band gap is direct is left open, since the calculated cell, of 16 atoms, is nearly 2 copies of a smaller one, whose bands it folds together. r²SCAN puts the filled 5f levels of plutonium too high and the empty ones too low, so the real gap may be much wider than r²SCAN's, as it was by 1.5 to 2 eV in our tests of three dioxides. Spin–orbit coupling, which is left out, splits the 5f bands of plutonium, and may change the band gap markedly.", "A further run with spin–orbit coupling isn't counted, since we couldn't show that it has the same state of the electrons.", "The bands are those of the cell of 16 atoms that gives the energy. It is made of copies or near copies of a smaller one, of 8 atoms, but a fresh run in that ended 6.8 meV per atom higher, with a gap of 0.09 eV on its own k-mesh. Such a difference can come from another state of the electrons, from a slight distortion that is lost, or from the k-mesh.", "A further start on the same structure and k-points, with the DFT code's light search for a lower state, ended at the same energy. That search tries few states, and is no full test of this one's stability, so there may be a lower one, with other bands."]}, "run_times": {"relaxation_and_ground_state": ["The learned potential PET-OMat, first guess at the structure, which DFT may not use (8 atoms): 8 s on 4 vCPUs (AMD EPYC).", "r²SCAN+rVV10 single point, 7 runs (8 atoms, spin-polarised): from 2.4 min (243 k-points, light settings) to 7.2 min (72 k-points) on 4 vCPUs (Intel Xeon), summing to 25 min.", "r²SCAN+rVV10 single point, 8 runs (spin-polarised): from 45 s (16 atoms, 150 k-points, light settings) to 10 min (16 atoms, 200 k-points, light settings) on 16 vCPUs, summing to 41 min.", "r²SCAN+rVV10 relaxation, 9 runs (spin-polarised): from 75 s (8 atoms, 300 k-points, 2 steps) to 29 min (16 atoms, 392 k-points, 4 steps) on 16 vCPUs, summing to 70 min.", "r²SCAN+rVV10 relaxation (16 atoms, 96 k-points, spin-polarised, 8 steps): 18 min on 32 vCPUs (Intel Xeon).", "r²SCAN+rVV10 relaxation, with its SCF unconverged (16 atoms, 96 k-points, spin-polarised): 5.2 min on 16 vCPUs (Intel Xeon).", "r²SCAN+rVV10 single point with band energies, 3 runs (spin-polarised): from 80 s (8 atoms, 168 k-points, bands at 21 k-points) to 18 min (16 atoms, 392 k-points, bands at 28 k-points) on 16 vCPUs, summing to 35 min.", "r²SCAN+rVV10+SOC single point with band energies, 2 runs (8 atoms, 168 k-points): 9.9 min (with a search for the band edges over many further k-points) and 12 min (bands at 21 k-points) on 16 vCPUs.", "r²SCAN+rVV10 single point with a light search for a lower state (16 atoms, 392 k-points, spin-polarised): 27 min on 32 vCPUs (Intel Xeon).", "Together these used 72 vCPU-hours."]}}